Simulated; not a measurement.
{"title": "On β-ZrF₄(-111), one Zr atom takes 4 I in exchange for the surface's halide", "sort": "ligand exchange", "process": "A model of a step in thermal atomic layer etching. Materials and reagents are varied systematically, so this pair needn't be a known or workable etch.", "surface": "β-ZrF₄(-111). The reacting atom is one of the top Zr atoms, chosen for its low coordination. It starts with 6 F as neighbours, of which 1 F is terminal.", "notation": "Each energy is that of its equation's right side less the left, so it's negative where energy is released. What isn't in square brackets is a gas.", "series": [{"series": "On fluorides and fluorinated surfaces, a metal atom takes 4 I in exchange for the surface's halide", "what_changes": "the surface", "here": "β-ZrF₄(-111)"}, {"series": "On surfaces of ZrF₄, a metal atom takes 4 I in exchange for the surface's halide", "what_changes": "the face or the site", "here": "β-ZrF₄(-111)"}, {"series": "On β-ZrF₄(-111), one Zr atom takes 4 of an anionic ligand in exchange for the surface's halide", "what_changes": "the ligand", "here": "I"}, {"series": "On β-ZrF₄(-111), one Zr atom takes one I after another", "what_changes": "their number", "here": 4}, {"series": "On fluorides and fluorinated surfaces, a metal atom takes as many I as its valence", "what_changes": "the surface", "here": "β-ZrF₄(-111)"}], "method": {"slab": "The slab was cut from the crystal, at r²SCAN+rVV10's lattice, as a stoichiometric and nonpolar one whose ending the learned potential PET-MAD chose. Both its sides were relaxed in r²SCAN+rVV10 before its lowest atoms were held. For this record DFT relaxed all but the 40 held atoms of the slab's 135 (Zr₂₇F₁₀₈), in a periodic cell of 12.59 by 15.35 Å at 112° (1.80 nm²) that is 30 Å high.", "dft": "Plane-wave PAW DFT in our DFT code, with a cutoff of 570 eV (around which the plane waves fade out), the Γ point alone, Gaussian smearing of 0.02 eV and a dipole correction. Each gas is one molecule in a box, at the same cutoff. Structures were converged on r²SCAN+rVV10's own forces, to 0.03 eV/Å unless a doubt says otherwise, by our optimiser, in which a learned potential only chooses the next point. Each energy is then a single point with a search for lower electronic states, magnetic ones included. The values in HSE06-D3(BJ), rev-vdW-DF2, RPBE and ωB97M-V are such single points on r²SCAN+rVV10's structures, and not those methods' own minima or saddles. RPBE has no dispersion term, so can put a state that dispersion binds, as it does a large adsorbed molecule, far too high.", "search": "Each changed surface was searched with the potential PET-MAD-S 1.6, learned from r²SCAN without spin, with D3(BJ) added, in 432 to 480 relaxations from random starts, short hot dynamics, ligands placed anew and hops of anions. Only forms in which every ligand is whole and bonded to the reacting atom, and no other metal atom has moved by over 1.6 Å, were counted. Those counts include a deeper search, from new starts and with more moves of anions, for the surface with 3 I on its Zr atom and 3 F fewer, the surface with 4 I on its Zr atom and 4 F fewer and the surface without its Zr atom and 4 F. The vacancy was also searched without the limit on moves, which gained 0.1 eV at most. More starts were then made from these states' forms and their relatives' (with other ligands, or more or fewer, on this slab or a like one), and most were first relaxed and ranked with a second learned potential. Such a start led DFT to the given form of [the surface with 4 I on its Zr atom and 4 F fewer]. This record's counts and times leave out that ranking, and the starts that weren't kept. Molecules' shapes and spins were searched with the learned potential OrbMol-v2. DFT relaxed the lowest one or few of each, and its own lowest is given. A lower form may exist.", "crystal": "The bulk crystal is ZrF₄ in the space group C2/c, relaxed in r²SCAN+rVV10, with a 3×3×4 mesh of k-points."}, "known_errors": ["This sort missed our check against the temperatures at which chlorosilanes and TiCl₄ begin to etch fluoride powders, which tests only an order. Over 17 cases, the energy of an atom's whole removal from one flat face in r²SCAN+rVV10 put 28 of 38 like pairs (74%) in the measured order, where the mark was 75% and chance gives 50%. Those cases rest on seven slabs, and no other ligand or sort of surface was tested.", "A search with twice the effort and another seed led DFT to a form of one of the changed surfaces over 0.1 eV lower in 11 of 46 repeated cases (by up to 1.33 eV). Those repeats were made without any deeper search. On halides, slabs with 1.5 to 2.1 times the atoms changed 12 cases' energies by 0.076 eV on average (2.1% of their mean size), and by at most 0.22. VASP, on the same structures and where it found the same total moments, changed 26 cases' energies by 0.035 eV on average (1.3% of their mean size), and by at most 0.18. A finer k-mesh changed 24 cases' energies by 0.007 eV on average (0.2% of their mean size), and by at most 0.08.", "With two or more ligands on the atom, one search alone can miss a far lower form. ", "Molecules and crystals passed our check of the changes between like cases, against measured or tabulated enthalpies, which include the vibrations that these energies lack. r²SCAN+rVV10's mean errors, with their shares of the enthalpies' mean size, were 0.17 eV (5%) for 19 sublimations of halides, 0.10 eV (9%) for 13 gaseous dimers and adducts, 0.31 eV (33%) for 9 gas reactions that each exchange two to four F for Cl (half of it from InF₃ alone) and 0.33 eV (35%) for 4 reactions that form gaseous acetylacetonates. In the first two groups its values mostly lie above the enthalpies. On r²SCAN+rVV10's structures the four shares were 4, 8, 50 and 52% in HSE06-D3(BJ); 11, 10, 39 and 46% in rev-vdW-DF2; 43, 42, 41 and 53% in RPBE; 4, 5, 35 and 24% in ωB97M-V.", "Energies are electronic ones, extrapolated to no smearing, with no zero-point, thermal or entropy terms and no spin–orbit coupling. They hold for this slab and coverage, and the slab's size wasn't varied for this case.", "These are differences between minima. No barrier was calculated, nor any decomposition of the ligands, and each gas is the one written molecule, though some would condense or form larger ones."], "values": [{"quantity": "energy to take up the last ligand from its acid", "definition": "[the surface with 3 I on its Zr atom and 3 F fewer] + HI → [the surface with 4 I on its Zr atom and 4 F fewer] + HF", "eV": {"r²SCAN+rVV10": 0.91, "HSE06-D3(BJ)": 0.54, "rev-vdW-DF2": 0.63, "RPBE": -0.13, "ωB97M-V": 0.97}, "agreement": "The 4 methods with dispersion agree on the sign, and span 0.43 eV, or 47% of r²SCAN+rVV10's value. RPBE, without dispersion, has the opposite sign to r²SCAN+rVV10."}, {"quantity": "energy for the atom to leave with its ligands", "definition": "[the surface with 4 I on its Zr atom and 4 F fewer] → [the surface without its Zr atom and 4 F] + ZrI₄", "eV": {"r²SCAN+rVV10": 1.15, "HSE06-D3(BJ)": 1.5, "rev-vdW-DF2": 0.82, "RPBE": -0.42, "ωB97M-V": 1.23}, "agreement": "The 4 methods with dispersion agree on the sign, and span 0.68 eV, or 59% of r²SCAN+rVV10's value. RPBE, without dispersion, has the opposite sign to r²SCAN+rVV10."}, {"quantity": "energy for the atom to leave as its plain halide", "definition": "[the starting surface] → [the surface without its Zr atom and 4 F] + ZrF₄", "eV": {"r²SCAN+rVV10": 2.75, "HSE06-D3(BJ)": 2.41, "rev-vdW-DF2": 2.02, "RPBE": 0.52, "ωB97M-V": 2.74}, "agreement": "The 4 methods with dispersion agree on the sign, and span 0.73 eV, or 27% of r²SCAN+rVV10's value. RPBE, without dispersion, has the same sign as r²SCAN+rVV10."}, {"quantity": "energy of the whole removal from this site", "definition": "[the starting surface] + 4 HI → [the surface without its Zr atom and 4 F] + ZrI₄ + 4 HF", "eV": {"r²SCAN+rVV10": 3.89, "HSE06-D3(BJ)": 3.16, "rev-vdW-DF2": 3.34, "RPBE": 1.92, "ωB97M-V": 4.12}, "agreement": "The 4 methods with dispersion agree on the sign, and span 0.96 eV, or 25% of r²SCAN+rVV10's value. RPBE, without dispersion, has the same sign as r²SCAN+rVV10."}, {"quantity": "energy of the whole removal from the bulk crystal", "definition": "[one Zr atom's share of the bulk crystal] + 4 HI → ZrI₄ + 4 HF", "eV": {"r²SCAN+rVV10": 3.73, "HSE06-D3(BJ)": 3.02, "rev-vdW-DF2": 3.21, "RPBE": 1.78, "ωB97M-V": 4.0}, "agreement": "The 4 methods with dispersion agree on the sign, and span 0.98 eV, or 26% of r²SCAN+rVV10's value. RPBE, without dispersion, has the same sign as r²SCAN+rVV10."}, {"quantity": "energy to take up the last ligand from another reagent", "definition": "[the surface with 3 I on its Zr atom and 3 F fewer] + SiI₄ → [the surface with 4 I on its Zr atom and 4 F fewer] + SiFI₃", "eV": {"r²SCAN+rVV10": 0.34, "HSE06-D3(BJ)": 0.16, "rev-vdW-DF2": 0.13, "RPBE": -0.62, "ωB97M-V": 0.39}, "agreement": "The 4 methods with dispersion agree on the sign, and span 0.26 eV, or 76% of r²SCAN+rVV10's value. RPBE, without dispersion, has the opposite sign to r²SCAN+rVV10."}, {"quantity": "energy of the whole removal from this site by that reagent", "definition": "[the starting surface] + 4 SiI₄ → [the surface without its Zr atom and 4 F] + ZrI₄ + 4 SiFI₃", "eV": {"r²SCAN+rVV10": 1.6, "HSE06-D3(BJ)": 1.66, "rev-vdW-DF2": 1.34, "RPBE": -0.01, "ωB97M-V": 1.82}, "agreement": "The 4 methods with dispersion agree on the sign, and span 0.48 eV, or 30% of r²SCAN+rVV10's value."}], "notes": ["In the search for the surface with 3 I on its Zr atom and 3 F fewer, the learned potential met a form 0.41 eV below its own lowest, in which a ligand broke up or bonded to another atom than a metal's, and which DFT didn't calculate. That potential is unreliable where electrons pass to such a metal: it put a hydride on ZrF₄ 2.2 eV lower with its H moved to an F, which in r²SCAN+rVV10 is 2.7 eV higher.", "With 3 I, a form with a ligand on a neighbouring atom may lie lower.", "In the search for the surface with 4 I on its Zr atom and 4 F fewer, the learned potential met a form 0.73 eV below the given one, in which a ligand broke up or bonded to another atom than a metal's, and which DFT didn't calculate (DFT met a form 0.31 eV lower in which a ligand was no longer bonded to the reacting atom). That potential is unreliable where electrons pass to such a metal: it put a hydride on ZrF₄ 2.2 eV lower with its H moved to an F, which in r²SCAN+rVV10 is 2.7 eV higher.", "With 4 I, the Zr atom has moved 2.9 Å from its site, and is already partly removed."], "states": {"about": "All of these are r²SCAN+rVV10's, unless a key names another method. An atom's number is its place in the cell, and a bonded neighbour is any atom within about 1.3 times the sum of the covalent radii. A slab's gap and edges are those of the whole thin slab at its k-points, surface states and underside included, so they aren't the material's own. Where a molecule has no bound empty level, its LUMO is a state of its box. The dipole is the whole cell's, and is positive where its positive end is on top. Numbers differ from state to state. Positions are those of the reacting atom, its ligands and their bonded neighbours, or of the atoms around a vacancy, with the vacuum along +z.", "each": [{"state": "the starting surface", "formula": "Zr₂₇F₁₀₈", "bonded_neighbours_Å": {"Zr17": "F112 1.88, F49 1.99, F70 2.06, F61 2.09, F73 2.10, F77 2.11"}, "bonds_that_tie_it_to_the_surface_Å": {"Zr17": [1.99, 2.06, 2.09, 2.1, 2.11]}, "bader_charges_e": {"Zr17": 2.89}, "gap_eV": {"r²SCAN+rVV10": 5.53, "HSE06-D3(BJ)": 7.02}, "band_edges_from_the_vacuum_eV": {"r²SCAN+rVV10": {"highest_filled": -10.1, "lowest_empty": -4.57}, "HSE06-D3(BJ)": {"highest_filled": -11.23, "lowest_empty": -4.21}}, "dipole_e_Å": 0.5, "positions_Å": "Zr17 1.14 2.70 14.74; F49 -0.49 1.56 14.67; F61 -0.09 4.36 14.44; F70 2.49 1.14 14.52; F73 2.74 4.02 14.41; F77 0.91 2.79 12.64; F112 1.22 2.90 16.60"}, {"state": "the surface with 3 I on its Zr atom and 3 F fewer", "formula": "Zr₂₇I₃F₁₀₅", "other_starts_relaxed_by_dft_lie_higher_by_eV": [0.0], "bonded_neighbours_Å": {"Zr17": "F75 2.06, F68 2.08, F71 2.08, I134 2.73, I135 2.83, I133 2.91"}, "bonds_that_tie_it_to_the_surface_Å": {"Zr17": [2.06, 2.08, 2.08]}, "ligands'_bonds_to_metal_atoms_Å": ["I: I133–Zr11 3.07, I133–Zr17 2.91", "I: I134–Zr17 2.73", "I: I135–Zr5 3.10, I135–Zr17 2.83"], "rise_from_its_starting_place_Å": 0.35, "bader_charges_e": {"Zr17": 2.47, "I133": -0.52, "I134": -0.48, "I135": -0.47, "sum over the ligands": -1.47}, "gap_eV": {"r²SCAN+rVV10": 2.77, "HSE06-D3(BJ)": 3.57}, "dipole_e_Å": 0.52}, {"state": "the surface with 4 I on its Zr atom and 4 F fewer", "formula": "Zr₂₇I₄F₁₀₄", "other_starts_relaxed_by_dft_lie_higher_by_eV": [0.23, 0.31, 0.41], "bonded_neighbours_Å": {"Zr17": "F71 2.21, F107 2.22, I135 2.70, I134 2.70, I133 2.75, I132 3.08"}, "bonds_that_tie_it_to_the_surface_Å": {"Zr17": [2.21, 2.22]}, "ligands'_bonds_to_metal_atoms_Å": ["I: I132–Zr11 3.00, I132–Zr17 3.08", "I: I133–Zr17 2.75", "I: I134–Zr17 2.70", "I: I135–Zr17 2.70"], "rise_from_its_starting_place_Å": 1.98, "bader_charges_e": {"Zr17": 2.19, "I132": -0.54, "I133": -0.5, "I134": -0.48, "I135": -0.45, "sum over the ligands": -1.96}, "gap_eV": {"r²SCAN+rVV10": 2.21, "HSE06-D3(BJ)": 2.94}, "band_edges_from_the_vacuum_eV": {"r²SCAN+rVV10": {"highest_filled": -7.01, "lowest_empty": -4.81}, "HSE06-D3(BJ)": {"highest_filled": -7.4, "lowest_empty": -4.46}}, "dipole_e_Å": 0.16, "positions_Å": "Zr11 -1.60 5.32 13.42; Zr17 2.36 4.42 16.71; F71 2.80 4.33 14.55; F107 3.39 6.21 15.91; I132 -0.02 6.16 15.83; I133 4.87 3.34 17.03; I134 2.04 5.51 19.17; I135 0.74 2.27 16.67"}, {"state": "HI", "formula": "HI", "bonded_neighbours_Å": {"H1": "I2 1.61"}, "bader_charges_e": {"H1": -0.06, "I2": 0.06}}, {"state": "HF", "formula": "HF", "bonded_neighbours_Å": {"H1": "F2 0.92"}, "bader_charges_e": {"H1": 0.72, "F2": -0.72}}, {"state": "the surface without its Zr atom and 4 F", "formula": "Zr₂₆F₁₀₄", "other_starts_relaxed_by_dft_lie_higher_by_eV": [0.15, 0.15, 0.18, 0.33], "bonded_neighbours_Å": {"F58": "Zr11 1.89", "F73": "Zr9 2.07, Zr12 2.27", "F67": "Zr14 1.88", "F107": "Zr10 1.88", "Zr11": "F58 1.89, F71 2.02, F105 2.02, F70 2.05, F44 2.08, F59 2.09", "Zr10": "F107 1.88, F55 2.07, F75 2.08, F56 2.09, F57 2.11, F52 2.13, F110 2.28", "Zr5": "F113 1.87, F95 1.99, F102 2.05, F40 2.07, F38 2.07, F94 2.14", "Zr12": "8 F at 2.07 to 2.27"}, "gap_eV": {"r²SCAN+rVV10": 5.57, "HSE06-D3(BJ)": 7.06}, "dipole_e_Å": 0.59, "positions_Å": "Zr5 -2.68 0.66 13.76; Zr10 4.08 5.87 13.94; Zr11 -1.80 5.21 13.11; Zr12 3.36 3.15 10.77; F58 -1.34 3.99 14.48; F67 3.82 1.12 14.95; F73 1.38 3.25 11.87; F107 3.25 5.22 15.50"}, {"state": "ZrI₄", "formula": "ZrI₄", "bonded_neighbours_Å": {"Zr1": "I3 2.69, I4 2.69, I2 2.69, I5 2.69"}, "bader_charges_e": {"Zr1": 1.96, "I2": -0.49, "I3": -0.49, "I4": -0.49, "I5": -0.49}, "homo_lumo_gap_eV": {"r²SCAN+rVV10": 3.51, "HSE06-D3(BJ)": 4.13}, "positions_Å": "Zr1 8.56 8.51 8.13; I2 8.72 9.57 10.59; I3 9.53 6.01 8.17; I4 9.99 10.00 6.41; I5 5.99 8.46 7.34"}, {"state": "ZrF₄", "formula": "ZrF₄", "bonded_neighbours_Å": {"Zr1": "F5 1.90, F3 1.90, F2 1.90, F4 1.90"}, "bader_charges_e": {"Zr1": 2.75, "F5": -0.69}}, {"state": "SiI₄", "formula": "SiI₄", "bonded_neighbours_Å": {"Si1": "I5 2.44, I3 2.44, I2 2.44, I4 2.44"}, "bader_charges_e": {"Si1": 2.04, "I5": -0.51}}, {"state": "SiFI₃", "formula": "SiI₃F", "bonded_neighbours_Å": {"Si1": "F2 1.58, I5 2.42, I3 2.42, I4 2.42"}, "bader_charges_e": {"Si1": 2.5, "F2": -0.87, "I5": -0.54}}]}, "run_times": ["r²SCAN+rVV10 relaxation in our DFT code, with the learned potential PET-MAD choosing the steps, 18 runs (130 to 135 atoms): 48 to 504 s each on 16 vCPUs (AMD EPYC, Intel Xeon, Intel Xeon 6975P-C).", "r²SCAN+rVV10 single point in our DFT code, with a search for lower electronic states, 18 runs (130 to 135 atoms): 89 to 324 s each on 16 vCPUs (AMD EPYC, AMD EPYC 9755, Intel Xeon, Intel Xeon 6975P-C).", "search for low forms with the learned potential PET-MAD and D3(BJ), 11 runs (130 to 135 atoms): 1,402 to 4,308 s each on 16 vCPUs (AMD EPYC, Intel Xeon).", "search for low forms with the learned potential PET-MAD and D3(BJ) (135 atoms): 2,997 s on 32 vCPUs (AMD EPYC).", "rev-vdW-DF2 single point in our DFT code, with a search for lower electronic states, 5 runs (130 to 135 atoms): 48 to 173 s each on 16 vCPUs (AMD EPYC, AMD EPYC 9755, Intel Xeon).", "RPBE single point in our DFT code, with a search for lower electronic states, 5 runs (130 to 135 atoms): 39 to 119 s each on 16 vCPUs (AMD EPYC, AMD EPYC 9755).", "HSE06-D3(BJ) single point in our DFT code, with a search for lower electronic states, 3 runs (130 to 135 atoms): 20 to 23 s each on one H200.", "ωB97M-V single point in our DFT code, with a search for lower electronic states, 3 runs (135 atoms): 57 to 65 s each on one H100.", "HSE06-D3(BJ) single point in our DFT code, with a search for lower electronic states, 2 runs (135 atoms): 22 to 23 s each on one H100.", "search for a molecule's low forms with the learned potential OrbMol-v2, 6 runs (2 to 5 atoms): 7 to 16 s each on 8 vCPUs (AMD EPYC, Intel Xeon).", "r²SCAN+rVV10 relaxation of a molecule in our DFT code, with the learned potential OrbMol-v2 choosing the steps, 6 runs (2 to 5 atoms): 12 to 30 s each on 16 vCPUs (AMD EPYC, Intel Xeon).", "r²SCAN+rVV10 single point of a molecule in our DFT code, with a search for lower electronic states, 6 runs (2 to 5 atoms): 32 to 104 s each on 8 vCPUs (AMD EPYC, AMD EPYC 9755).", "rev-vdW-DF2 single point of a molecule in our DFT code, with a search for lower electronic states, 6 runs (2 to 5 atoms): 18 to 67 s each on 8 vCPUs (AMD EPYC, AMD EPYC 9755).", "RPBE single point of a molecule in our DFT code, with a search for lower electronic states, 6 runs (2 to 5 atoms): 9 to 25 s each on 8 vCPUs (AMD EPYC, AMD EPYC 9755).", "HSE06-D3(BJ) single point of a molecule in our DFT code, with a search for lower electronic states, 2 runs (2 atoms): 19 to 23 s each on 8 vCPUs (AMD EPYC).", "ωB97M-V single point of a molecule in our DFT code, with a search for lower electronic states, 2 runs (2 atoms): 66 to 90 s each on 8 vCPUs (AMD EPYC).", "ωB97M-V single point in our DFT code, with a search for lower electronic states, 2 runs (130 atoms): 57 to 63 s each on one H200.", "HSE06-D3(BJ) single point of a molecule in our DFT code, with a search for lower electronic states (5 atoms): 71 s on 16 vCPUs (Intel Xeon).", "ωB97M-V single point of a molecule in our DFT code, with a search for lower electronic states (5 atoms): 84 s on 16 vCPUs (AMD EPYC).", "HSE06-D3(BJ) single point of a molecule in our DFT code, with a search for lower electronic states, 3 runs (5 atoms): 11 to 17 s each on one H200.", "ωB97M-V single point of a molecule in our DFT code, with a search for lower electronic states, 3 runs (5 atoms): 14 to 20 s each on one H200.", "r²SCAN+rVV10 single point of the bulk crystal in our DFT code, with a search for lower electronic states (30 atoms): 18 s on 16 vCPUs (AMD EPYC).", "rev-vdW-DF2 single point of the bulk crystal in our DFT code, with a search for lower electronic states (30 atoms): 11 s on 16 vCPUs (AMD EPYC).", "RPBE single point of the bulk crystal in our DFT code, with a search for lower electronic states (30 atoms): 10 s on 16 vCPUs (AMD EPYC).", "HSE06-D3(BJ) single point of the bulk crystal in our DFT code, with a search for lower electronic states (30 atoms): 23 s on one H200.", "ωB97M-V single point of the bulk crystal in our DFT code, with a search for lower electronic states (30 atoms): 36 s on one H200."]}